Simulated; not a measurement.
{"formula": "YbHCl", "space_group": "P4/nmm", "property": "effective masses", "method": {"name": "r²SCAN without spin–orbit coupling or phonons, as the bare bands' conductivity masses, averaged over each edge's carriers at 300 K", "program": "The DFT code and BoltzTraP2 26.3.1"}, "notes": ["A carrier's mass is the harmonic mean over directions.", "The distance to the next band is the least at one k-point, among the states within 0.1 eV of the edge.", "Spin–orbit coupling on its heavy atoms can change the masses markedly.", "Values are capped at 50 mₑ. A heavier mass is only rough, and the interpolation's noise can make it far too light.", "r²SCAN puts ytterbium's filled 4f states too high, so the holes here may be theirs where a real crystal's aren't.", "Coordinates of k are in the reciprocal axes of the conventional cell.", "The remaining notes are on the crystal's structure and ground state.", "r²SCAN binds trivalent Yb too weakly, by about 0.6 eV for each Yb atom beyond its usual error, and divalent YbCl₂ by 0.4, in our tests against measurement.", "r²SCAN puts ytterbium's filled 4f states too high, so the real gap may be much wider than r²SCAN's.", "The ground state's two gaps alone don't show whether spin–orbit coupling has inverted the bands.", "With spin–orbit coupling a gap in r²SCAN is usually too narrow, unless the bands are inverted, so it needn't be nearer the real one than the gap without."], "caution": "Some of these results are doubtful; see the notes after them.", "values": {"electron_mass_mₑ": 0.59, "electron_masses_by_direction_mₑ": {"in the ab plane": 0.48, "along c": 1.1}, "electron_density_of_states_mass_mₑ": 0.62, "effective_density_of_conduction_states_at_300_K_per_cm3": 1.2e+19, "conduction_bottom_at": "Z", "distance_to_the_next_conduction_band_eV": 0.96, "hole_mass_mₑ": "over 50", "hole_masses_by_direction_mₑ": {"in the ab plane": "over 50", "along c": "over 50"}, "hole_density_of_states_mass_mₑ": "over 50", "valence_top_at": "near k = (0.31, 0, 0)", "distance_to_the_next_valence_band_eV": 0.0}, "structure": {"origin_choice": 2, "cell": {"a": 3.76, "c": 6.861}, "sites": [["Yb", "2c", 0.25, 0.25, 0.1918], ["H", "2a", 0.75, 0.25, 0], ["Cl", "2c", 0.25, 0.25, 0.651]], "relaxed_in": "r²SCAN", "starting_structure": "a calculated one from the Materials Project"}, "ground_state": {"method": "r²SCAN", "program": "dft", "energy_above_hull_meV_per_atom": 0, "magnetic_order": "none"}, "notes_on_the_results": {"notes": ["Holes, whose edge lies at a point near k = (0.31, 0, 0): 95 mₑ in the ab plane and 180 along c, with a harmonic mean of 110. Their density-of-states mass, with all bands and valleys, is 110 mₑ. Two bands meet at the edge.", "HSE06 puts the valence top near k = (0.17, 0.17, 0.5), so the holes' masses may differ from these.", "The gap of these bands, 0.55 eV, is well under HSE06's, 2.57, so their edges may be other states than the real ones, or have other shapes.", "A check of the slopes at some points suggests that the interpolation makes the holes about 10% too heavy."], "on_the_method": {"known_error": "We have no test on bands as narrow as its holes', whose masses depend strongly on the functional, and whose real carriers often hop as small polarons."}}, "run_times": {"this_property": ["r²SCAN single point with band energies, 7 runs (6 atoms, 216 k-points): from 5 s (bands at 15 k-points) to 15 s (bands at 320 k-points) on 4 vCPUs (AMD EPYC), summing to 63 s.", "BoltzTraP2, band interpolation and Boltzmann transport (6 atoms, 16 bands, 192 irreducible k-points): 30 s on 4 vCPUs (Intel Xeon).", "Together these used 6.2 vCPU-minutes."]}}